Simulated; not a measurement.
{"material": "amorphous Y₃Al₅O₁₂", "nominal_atomic_percent": {"Al": 25.0, "O": 60.0, "Y": 15.0}, "how_its_cells_were_made": "The learned potential PET-MAD-S 1.6 cooled 6 melts of about 100 atoms (starting temperature 3500 to 4000 K) at 77 to 89 K/ps, with its pressure corrected to DFT's, to 45% of their starting temperature, and then to 300 K in a few ps. VASP, in r²SCAN+rVV10 without spin, then relaxed each glass's atoms and volume at 0 K. Springs kept the hot anions from pairing. So fast a quench leaves more disorder than a real glass has, and the composition may really crystallise or unmix.", "cell": "Number 5 of 6. One cell's values scatter about the glass's.", "atoms_in_the_cell": {"Al": 25, "O": 60, "Y": 15}, "structure": {"method": "A learned potential's quench, last relaxed in r²SCAN+rVV10 by our DFT code.", "cubic_cell_side_angstrom": 10.63, "positions_angstrom": {"Al": [[5.96, 6.89, 4.41], [4.87, 9.67, 3.18], [9.79, 0.65, 6.06], [0.72, 8.17, 9.28], [4.83, 9.4, 6.03], [9.16, 5.15, 5.67], [3.67, 7.35, 9.23], [10.26, 5.17, 8.61], [7.68, 4.46, 3.07], [4.89, 3.41, 2.3], [1.09, 1.79, 1.04], [3.08, 6.11, 1.17], [9.13, 2.58, 1.23], [4.04, 6.18, 6.42], [1.88, 8.39, 3.83], [2.86, 1.77, 9.82], [7.76, 9.79, 7.4], [0.95, 4.3, 0.23], [8.27, 4.55, 10.35], [1.61, 10.02, 6.84], [9.99, 2.7, 4.21], [7.51, 8.72, 2.53], [8.71, 8.09, 5.1], [8.33, 8.72, 10.11], [5.88, 4.22, 5.89]], "O": [[6.92, 6.03, 3.1], [0.58, 9.45, 8.14], [6.34, 3.32, 3.4], [8.48, 4.94, 8.56], [1.43, 5.65, 1.34], [3.16, 9.54, 3.5], [1.04, 3.18, 4.53], [9.91, 5.44, 10.55], [6.05, 10.03, 7.17], [9.18, 4.41, 4.06], [7.16, 7.47, 5.62], [4.24, 5.08, 2.06], [10.08, 8.54, 10.5], [3.3, 2.78, 8.48], [9.0, 8.21, 3.33], [8.88, 2.07, 2.94], [4.94, 5.36, 4.91], [0.14, 3.25, 1.41], [8.9, 2.16, 5.6], [0.0, 0.77, 4.45], [10.39, 4.6, 6.81], [4.64, 7.71, 5.52], [5.92, 8.23, 3.12], [1.92, 6.67, 4.09], [4.07, 0.52, 9.76], [3.58, 5.79, 10.13], [7.53, 4.78, 6.21], [8.12, 8.33, 8.39], [3.59, 2.7, 3.19], [3.3, 2.35, 5.88], [7.91, 10.39, 10.05], [0.79, 3.93, 9.11], [2.59, 5.12, 6.17], [2.32, 8.27, 9.97], [6.18, 2.51, 6.1], [0.38, 6.72, 8.41], [1.46, 0.79, 10.16], [7.67, 10.42, 2.73], [5.41, 7.61, 9.42], [6.11, 2.34, 8.77], [3.15, 7.21, 7.57], [0.76, 1.01, 6.9], [8.76, 9.72, 5.82], [7.72, 7.94, 0.94], [0.89, 8.62, 2.35], [6.63, 5.31, 10.17], [5.19, 5.12, 7.41], [2.38, 2.99, 0.41], [8.19, 4.15, 1.45], [9.98, 0.98, 0.89], [3.79, 7.68, 1.46], [8.66, 2.74, 10.06], [4.93, 10.38, 1.6], [1.25, 8.95, 5.44], [1.63, 0.67, 2.22], [5.38, 2.8, 0.76], [9.73, 6.8, 5.59], [8.72, 0.68, 7.65], [5.35, 10.5, 4.65], [3.35, 10.21, 6.65]], "Y": [[4.64, 1.4, 7.31], [1.17, 6.82, 6.33], [2.85, 9.71, 0.99], [10.25, 6.96, 1.64], [6.9, 6.5, 8.05], [2.69, 4.58, 4.01], [7.91, 2.84, 7.68], [6.03, 0.86, 10.62], [1.65, 3.24, 6.99], [2.43, 1.21, 4.25], [5.77, 6.77, 1.01], [10.03, 0.48, 9.41], [4.85, 4.02, 9.61], [10.04, 10.4, 2.69], [7.07, 1.39, 4.25]]}}, "density": {"method": "The volume that VASP's r²SCAN+rVV10 gave after the learned potential's quench.", "known_error": "It was 4% from the measured density (root mean square) in 45 oxide glasses and dense films.", "g_per_cm3": 4.1}, "thermal_conductivity": {"method": "Calculated by the harmonic theory of Allen and Feldman, in r²SCAN+rVV10 without spin, by our plane-wave PAW DFT code. That relaxed the cell's atoms again at its volume, to 0.003 eV/Å, and found its force constants by perturbation theory, at 500 eV and Γ. They were interpolated to 4×4×4 wavevectors, with the long-ranged forces of the Born charges. A mode's diffusivity sums its couplings to the others by the heat flux, and we gave that sum's delta function a Gaussian's standard deviation of 1.3 meV, which is four spacings of the lower half of the modes. The modes have Bose–Einstein statistics, and the structure is frozen at every temperature. Anharmonicity, the long free paths of sound waves, any electrons' heat and a film's interfaces are left out.", "known_error": "It usually reads low, and it failed its check on films. For about 55 bulk oxide glasses at room temperature, it gave a median 0.8 of the measured value, and 0.65 to 1.1 for eight in ten. About a quarter of those were measured as diffusivities, which we multiplied by our own heat capacities. For 19 oxide and nitride films the median was 0.8 too, but that range was 0.5 to 1.6, and it predicted the changes between one laboratory's films no better than assuming none. In–Zn and In–Ga–Zn oxides read 0.45 to 0.75, and no oxide of Hf or Zr could be checked. Other temperatures are nearly unchecked, and the cold values can be much lower still, as Si₃N₄'s was at 100 K.", "at_300_k_w_per_m_k": 1.07, "along_x_y_and_z_at_300_k_w_per_m_k": [1.13, 0.99, 1.1], "by_temperature_w_per_m_k": {"100 K": 0.482, "150 K": 0.704, "200 K": 0.867, "250 K": 0.985, "300 K": 1.07, "400 K": 1.18, "500 K": 1.24, "600 K": 1.28}}, "dielectric_response": {"method": "Perturbation theory in r²SCAN+rVV10 by our DFT code, on a shifted 2×2×2 mesh, with the ions' part from the harmonic modes at Γ. One soft mode can dominate that part in a cell.", "known_error": "These weren't themselves checked against measurements. In 356 oxide cells both constants were a median 2% above those of a method in VASP, whose static constant erred by about 25% against measured oxides. That one was 1.6 to 1.8 times too high for five of nine films with much La or Zr, and only 0.4 to 0.6 of the four highest measured constants, those of Nb₂O₅, SrTa₂O₆, LaLuO₃ and a bismuth borate.", "electronic_dielectric_constant": 3.3, "static_dielectric_constant": 14.1, "mean_born_charges_e": {"Al": 2.72, "O": -2.05, "Y": 3.68}}, "run_times": ["r²SCAN+rVV10 relaxation, perturbation theory with a field and Allen–Feldman sums in our DFT code (100 atoms): 394 s on 16 vCPUs (AMD EPYC)."]}